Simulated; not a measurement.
{"formula": "YCrSbO6", "space_group": "P-31c", "property": "Mössbauer parameters", "of": {"nucleus": "121Sb"}, "method": {"name": "r²SCAN", "program": "dft", "known_error": "In our tests its isomer shifts missed 16 measured ones by 0.5 mm/s on average, and its quadrupole couplings missed 83 measured ones of various elements, three of them Sb's, by 10% in the median."}, "notes": ["The parameters are for atoms at rest. Velocities are for the γ ray of 37.13 keV. They are calculated without the U, on the structure and in the magnetic order that r²SCAN+U gave. The coupling is eQVzz, for the ground level's tabulated quadrupole moment Q of −543 mb (Stone, IAEA, INDC(NDS)-0833, 2021).", "The hyperfine field rests on the calculated magnetic order, leaves out its orbital and dipolar parts, and isn't given as a value. At Sb in Pd₂MnSb it was 15% too large (Phys. Rev. C 13, OSTI 7362589).", "The isomer shift is against InSb, from the density at the nucleus by a straight line that is fitted to the measured shifts of 16 sites. In our tests that line put InSb itself at +0.47 mm/s, and not at zero. How well it ranks similar crystals hasn't been tested.", "Spin–orbit coupling is left out, which can move the gradients at and beside Sb. In our tests it moved some heavy elements' by next to nothing, and Bi's in Bi₂Se₃ by over half.", "The gradients are those of the magnetic state, whose order, uneven filling of the orbitals or slight distortion can give a site a gradient or an asymmetry that the structure's symmetry forbids.", "The remaining notes are on the crystal's structure and ground state.", "r²SCAN+U can choose the wrong magnetic order, or give one to a crystal that really has none."], "caution": "The crystal's structure or ground state is in some doubt; see the notes after the results.", "values": {"sites": {"Sb": {"isomer_shift_mm_per_s": 7.86, "quadrupole_coupling_mm_per_s": -1.86, "Vzz_1e21_V_per_m2": 4.25, "asymmetry": 0, "Vzz_axis": "along c", "contact_hyperfine_field_T": null}}}, "structure": {"cell": {"a": 5.112, "c": 9.709}, "sites": [["Y", "2b", 0, 0, 0], ["Cr", "2c", "1/3", "2/3", 0.25], ["Sb", "2d", "2/3", "1/3", 0.25], ["O", "12i", 0.0093, 0.3649, 0.1408]], "relaxed_in": "r²SCAN+U (U = 1 eV on Cr)", "starting_structure": "a calculated one from the Alexandria database"}, "ground_state": {"method": "r²SCAN+U", "program": "dft", "energy_above_hull_meV_per_atom": 51, "magnetic_order": "ferromagnetic"}, "notes_on_the_results": {"notes": ["At Sb the calculation gives a contact hyperfine field of +34.6 T, counted as positive along the crystal's net spin moment.", "By Löwdin's projections, Sb's valence shell holds 0.99 s and 1.77 p electrons, of which the p orbital along the axis of Vzz holds 0.58 electrons, and the two across it 0.59 each on average. These counts move charge from anions to cations, so they compare only between sites with like neighbours, and to about 0.03 electron. In our tests an imbalance of under 0.2 electron followed the gradient poorly. In a few test crystals an s electron was worth about −19 mm/s of shift, and a p electron +1.", "The remaining notes are on the crystal's structure and ground state.", "The electrons with a U may settle in several states, and this is the lowest that a search found in this cell.", "In our tests on oxides of tetravalent or pentavalent Cr, so narrow a gap in r²SCAN with a U was typically a quarter of HSE06's. So it may be several times too narrow, though the only one that we could set against measurement was too wide."]}, "run_times": {"this_property": ["r²SCAN single point (18 atoms, 48 k-points, spin-polarised): 23 s on 4 vCPUs (AMD EPYC).", "r²SCAN single point, 2 runs (18 atoms, 500 k-points, spin-polarised): 27 to 40 s each on 16 vCPUs (AMD EPYC).", "r²SCAN single point with electric field gradients, 2 runs (18 atoms, spin-polarised): 23 s (500 k-points) and 43 s (1,183 k-points) on 16 vCPUs (AMD EPYC).", "Together these used 37 vCPU-minutes."]}}